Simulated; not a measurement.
{"formula": "Ca2Ir3PdAs4", "space_group": "P-4m2", "property": "orbital make-up of the electronic states", "method": {"name": "r²SCAN, with Löwdin's projections of the states", "program": "our DFT code", "known_error": "In our tests on 61 crystals, our DFT code and VASP agreed within 0.05 eV on a centre and 1 point on a share nine times in ten, but another choice of orbitals often changes a share by 10 to 60% of itself, and typically moves a centre by 0.1 eV, or by 0.3 for an early metal's d and 0.7 for a metal's p."}, "notes": ["Our DFT code projects the states on free atoms' orbitals, made orthogonal by Löwdin's method, and our own script averages over energy, so counts and shares are approximate.", "A shell's centre is the mean energy of the middle 80% of its filled states, over all its element's atoms, and its marks are the means around their 10% and 90% points. Its count includes its share of the bonds, so a formally empty shell has one too.", "Energies are from the Fermi level, and states are counted down to −12 eV, or −17 for As 4s and As 4p. A shell may have gaps between its marks, so its centre is a mean and needn't be a level. Weight in a distant band can pull a mark far out, and the centre too.", "Densities of states are of both spins, and are converged to about 5%, except beside narrow peaks and in dips. Those at the Fermi level are averaged over about 0.1 eV, so beside a steep edge they take in its tail.", "The rest of the states lies in shells that aren't named, such as most elements' outer s, or in no orbital, as between the atoms. Most metals' empty p shells aren't projected on, so their neighbours' counts and shares take in part of that weight.", "The empty d shell of Ca is projected on for the shares, and not for the counts.", "The d shell of Ca is wide enough to take in part of the neighbours' states, so its weight at the Fermi level can be too high.", "These states are calculated without spin–orbit coupling, which would split Ir 5d."], "values": {"filled_shells": {"Ir 5d": {"electrons_per_atom": 8.0, "centre_eV": -3.17, "lower_mark_eV": -5.7, "upper_mark_eV": -1.1}, "Pd 4d": {"electrons_per_atom": 9.2, "centre_eV": -3.6, "lower_mark_eV": -5.4, "upper_mark_eV": -1.8}, "As 4s": {"electrons_per_atom": 1.6, "centre_eV": -12.21, "lower_mark_eV": -13.5, "upper_mark_eV": -6.5}, "As 4p": {"electrons_per_atom": 3.7, "centre_eV": -4.61, "lower_mark_eV": -6.8, "upper_mark_eV": -0.9}}, "states_at_the_fermi_level_per_eV_per_atom": 0.38, "mean_states_per_eV_per_atom_in_ranges_from_the_fermi_level": {"−1.5 to 0 eV": 0.53, "−0.3 to 0 eV": 0.46, "0 to 0.3 eV": 0.46, "0 to 1.5 eV": 0.38}, "shares_at_the_fermi_level_percent": {"Ir 5d": 37, "As 4p": 31, "Ca 3d": 12, "Pd 4d": 9, "As 4s": 3, "the rest": 8}, "states_at_the_fermi_level_per_eV_per_atom_of_its_element": {"Ca 3d": 0.23, "Ir 5d": 0.46, "Pd 4d": 0.34, "As 4s": 0.026, "As 4p": 0.29}}, "structure": {"cell": {"a": 4.349, "c": 9.713}, "sites": [["Ca", "2g", 0, 0.5, 0.2581], ["Ir", "1a", 0, 0, 0], ["Ir", "2g", 0, 0.5, 0.6163], ["Pd", "1b", 0.5, 0.5, 0], ["As", "1c", 0.5, 0.5, 0.5], ["As", "1d", 0, 0, 0.5], ["As", "2g", 0, 0.5, 0.8648]], "relaxed_in": "r²SCAN", "starting_structure": "a calculated one from the Alexandria database"}, "ground_state": {"method": "r²SCAN", "program": "our DFT code", "energy_above_hull_meV_per_atom": 82, "magnetic_order": "none"}, "notes_on_the_results": {"notes": ["Within 1.5 eV of the Fermi level the density of states, per eV and atom and averaged over about 0.1 eV, is highest (0.68) at −0.55 eV. Within 1.5 eV of the Fermi level it is lowest (0.20) at +1.25 eV."]}, "run_times": {"this_property": ["Our DFT code, r²SCAN single point with density of states, 2 runs (10 atoms, 256 k-points, 1,575-point k-mesh for the density of states): 30 to 33 s each on 16 vCPUs (AMD EPYC).", "Of these, the runs added for the analysis of the shells (methods run: r²SCAN) used 8.8 vCPU-minutes.", "Of these, the runs added for the analysis of the Fermi level (methods run: r²SCAN) used 8.0 vCPU-minutes.", "A calculation may also rest on runs that weren't added for it."]}}